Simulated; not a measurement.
{"formula": "Nb3Mn8Ru", "space_group": "P3m1", "property": "Mössbauer parameters", "of": {"nucleus": "99Ru"}, "method": {"name": "r²SCAN", "program": "dft", "known_error": "In our tests its isomer shifts missed 11 measured ones by 0.06 mm/s on average, of a range of 1.9."}, "notes": ["The parameters are for atoms at rest. Velocities are for the γ ray of 89.4 keV. The coupling is eQVzz, for the excited level's tabulated quadrupole moment Q of +231 mb (Stone, IAEA, INDC(NDS)-0833, 2021).", "The hyperfine field rests on the calculated magnetic order, leaves out its orbital and dipolar parts, which can be as large, and isn't given as a value. In our tests on two oxides, with parallel spins, it was 0.9 and 2.9 times the measured one.", "The isomer shift is against Ru metal, from the density at the nucleus by a straight line that is fitted to the measured shifts of 11 sites. Four of those are complex ions, which we calculated in salts of our own choice. We haven't compared this nucleus's calculated couplings with measured ones.", "The gradients are those of the magnetic state, whose order, uneven filling of the orbitals or slight distortion can give a site a gradient or an asymmetry that the structure's symmetry forbids.", "The remaining notes are on the crystal's structure and ground state.", "r²SCAN can give a metal moments that are too large, or that the real one lacks, and can choose the wrong order.", "r²SCAN's large moments on Mn made several metals' volumes over 5% too large in our tests."], "caution": "The crystal's structure or ground state is in some doubt; see the notes after the results.", "structure": {"cell": {"a": 4.994, "c": 7.948}, "sites": [["Nb", "1a", 0, 0, 0], ["Nb", "1a", 0, 0, 0.3614], ["Nb", "1b", "1/3", "2/3", 0.513], ["Mn", "1c", "2/3", "1/3", 0.4348], ["Mn", "1c", "2/3", "1/3", 0.9349], ["Mn", "3d", 0.4939, 0.5061, 0.1831], ["Mn", "3d", 0.8392, 0.1608, 0.688], ["Ru", "1b", "1/3", "2/3", 0.8686]], "relaxed_in": "r²SCAN", "starting_structure": "a calculated one from the Open Quantum Materials Database"}, "values": {"sites": {"Ru": {"isomer_shift_mm_per_s": -0.22, "quadrupole_coupling_mm_per_s": 0.19, "Vzz_1e21_V_per_m2": 2.45, "asymmetry": 0.21, "Vzz_axis": "at right angles to c", "contact_hyperfine_field_T": null}}}, "ground_state": {"method": "r²SCAN", "program": "dft", "energy_above_hull_meV_per_atom": 49, "magnetic_order": "antiferromagnetic"}, "notes_on_the_results": {"notes": ["At Ru the calculation gives a contact hyperfine field of size 4.7 T.", "By Löwdin's projections, Ru's d orbitals hold 7.41 electrons, and dxy + dx²−y² − (dxz + dyz)/2 − dz² is +0.01, with z along the axis of Vzz. These counts move charge from anions to cations, so they compare only between sites with like neighbours, and to about 0.03 electron. A positive imbalance makes Vzz more positive, but uneven p orbitals, which aren't counted, often outweigh it.", "The remaining notes are on the crystal's structure and ground state.", "A non-collinear magnetic order, of which none was calculated, is likely to be lower.", "In its magnetic order, a distortion strains the crystal by up to 1.1% and shifts atoms by up to 0.08 Å, which is averaged out in the structure that is given."]}, "run_times": {"this_property": ["r²SCAN single point with electric field gradients, 2 runs (24 atoms, spin-polarised): 4.9 min (280 k-points) and 25 min (540 k-points) on 16 vCPUs (AMD EPYC).", "r²SCAN single point (24 atoms, 280 k-points, spin-polarised): 5.4 min on 16 vCPUs (AMD EPYC).", "Together these used 9.3 vCPU-hours."]}}